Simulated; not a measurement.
{"formula": "Fr2TlF4", "space_group": "I4/mmm", "property": "optical response and colour of a metal", "method": {"name": "r²SCAN", "program": "dft", "known_error": "In our tests on 21 metals, its reflectance near 633 nm missed the measured one by 4 percentage points in the median, but by 19 to 28 in copper, TiN and AuAl₂, and in an earlier test by 38 in VN."}, "notes": ["The spectrum is that of independent particles, without local fields or spin–orbit coupling. The free electrons' damping isn't calculated, but taken as 0.1 eV. The transitions between bands are smeared by 0.1 eV, and their lifetimes, which would smooth peaks and dips, are left out.", "A reflectance is a flat surface's at normal incidence, and the colour is that of its mirror reflection in daylight. They and ε are means over polarisations. The film is free-standing and has that mean ε, and the sunlight is AM1.5G. The sphere is far smaller than the wavelength, and a value for a range is a mean over photon energy. The dip is the lowest clear local minimum from 390 to 750 nm, and its place is only rough.", "The lowest plasmon is taken as the first energy at which ε₁ rises through zero with an ε₂ under 2, or under 5 if that zero is sharp. The strongest peak of energy loss can lie far higher.", "The remaining notes are on the crystal's structure and ground state.", "Nearly all the compounds of Fr from which the hull is built are copies of like elements' compounds, so a missing competing phase is likelier than usual."], "values": {"unscreened_plasma_energy_of_free_electrons_eV": 2.16, "least_unscreened_plasma_energy_over_polarisations_eV": 0.32, "polarisation_of_plasmon_and_onset": "across c", "lowest_plasmon_eV": 1.58, "interband_onset_eV": 4.66, "width_of_clear_window_above_plasmon_eV": 3.07, "reflectance_percent": {"450 nm": 5, "550 nm": 3, "633 nm": 3, "650 nm": 3}, "permittivity_at_633_nm": {"ε1": 1.7, "ε2": 0.06}, "dip_in_reflectance": {"wavelength_nm": 630, "reflectance_percent": 3}, "interband_ε2": {"0.5 eV": 0.0, "0.75 eV": 0.0, "1 eV": 0.0, "1.25 eV": 0.0, "1.5 eV": 0.0, "2 eV": 0.0, "3 eV": 0.0, "5 eV": 1.3}, "colour_CIELAB": {"L*": 21, "a*": 0, "b*": -9, "C*": 9}, "sunlight_absorbed_by_an_opaque_piece_percent": 73, "daylight_through_a_10_nm_film_percent": 99, "width_of_hyperbolic_range_eV": 1.23, "absorption_of_a_small_sphere_in_water_um2_per_um3": {"400 to 700 nm": 0.38, "700 to 1350 nm": 20}, "mean_interband_ε2_from_800_to_2500_nm": 0.0}, "structure": {"cell": {"a": 4.701, "c": 15.354}, "sites": [["Fr", "4e", 0, 0, 0.3521], ["Tl", "2a", 0, 0, 0], ["F", "4c", 0, 0.5, 0], ["F", "4e", 0, 0, 0.156]], "relaxed_in": "r²SCAN", "starting_structure": "a guess, made by putting other elements into another crystal's structure, with its cell estimated from like compounds, by learned potentials and a fit to DFT's volumes"}, "ground_state": {"method": "r²SCAN", "program": "dft", "energy_above_hull_meV_per_atom": 64, "magnetic_order": "none"}, "notes_on_the_results": {"notes": ["The free electrons' plasma energy is 2.16 eV (2.6 across c and 0.3 along c). The plasmon is given for light polarised across c, where the crystal conducts best. With the transitions between bands, the lowest plasmon lies at 1.58 eV, where that polarisation's ε₁ rises through zero and ε₂, with the free electrons' part, is 0.17. By axis, the lowest plasmons are: 1.58 eV across c and none under 8 eV (a zero at 0.15 eV is too damped) along c.", "Up to 8 eV, the mean ε₂ of the transitions between bands has local peaks of 1.3 at 4.1 eV, 2.6 at 4.8 eV and 0.91 at 6.4 eV. For light polarised across c, the ε₂ of the transitions between bands first reaches 1 at 4.66 eV. It stays under 1 from the plasmon up to 4.66 eV, which is a clear window of 3.07 eV.", "At 633 nm, depending on the polarisation, it reflects 0% across c and 8% along c, a contrast of 8 points.", "Between 0.5 and 5 eV, a small sphere of it in water absorbs with its most prominent peak at 1.05 eV, where its cross-section for each volume is 126 μm² per μm³ and ε is −3.5 + 0.60i for the polarisation that absorbs most. The sphere's plasmon needs ε₁ near −3.5 and a small ε₂.", "From 0.3 eV, the lowest energy that is looked at, to 1.53 eV the crystal is hyperbolic: ε₁ is negative for one polarisation and positive for another, and in both larger in size than ε₂. The loss matters least at 0.92 eV, where ε is −5.4 + 0.88i across c and 3.0 + 0.01i along c. Its upper end is set by the negative ε₁, and just beyond it ε is −0.16 + 0.19i across c."]}, "run_times": {"this_property": ["r²SCAN single point with independent-particle optics (7 atoms, 400 k-points, 48 empty bands, k·p interpolation between the k-points): 11 min on 4 vCPUs (Intel Xeon)."]}}